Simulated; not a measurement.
{"formula": "La4Ag3Sn", "space_group": "I4/mmm", "property": "a calculation that gave no result", "of": {"calculation": "magnetocrystalline anisotropy", "settings": {"functional": "r2SCAN", "self-consistent": false}}, "method": {"name": "magnetocrystalline anisotropy, for the crystal as relaxed in r²SCAN", "program": "dft"}, "caution": "The crystal's structure or ground state is in some doubt; see the notes after the results.", "structure": {"cell": {"a": 5.448, "c": 15.479}, "sites": [["La", "8g", 0, 0.5, 0.127], ["Ag", "2a", 0, 0, 0], ["Ag", "4e", 0, 0, 0.2455], ["Sn", "2b", 0, 0, 0.5]], "relaxed_in": "r²SCAN", "starting_structure": "a calculated one from the Alexandria database"}, "ground_state": {"method": "r²SCAN", "program": "dft", "energy_above_hull_meV_per_atom": 47, "magnetic_order": "ferromagnetic", "kind_of_order_is_decided_in_this_method": false}, "notes_on_the_results": {"notes": ["The anisotropy is not settled, since the spins' response to spin–orbit coupling could not be solved.", "The remaining notes are on the crystal's structure and ground state.", "The magnetic order is undecided, since a rougher run with opposed spins, which are slight within the atomic spheres, ended near or below parallel spins and wasn't followed up. DFT often gives a metal weak moments that the real one lacks, so this one's may not be real."]}, "run_times": {"this_calculation": ["r²SCAN single point with force-theorem magnetic anisotropy, stopped by an error (8 atoms, 243 k-points, spin-polarised): 31 s on 16 vCPUs (AMD EPYC)."]}}